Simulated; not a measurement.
{"material": "amorphous Ge₃₆In₅Se₅₉", "family": "infrared chalcogenide glasses", "design": {"base": "Se", "second": "In", "second_percent": 5, "third": "Ge", "third_percent": 36, "fourth": null, "fourth_percent": 0}, "nominal_atomic_percent": {"Ge": 36.0, "In": 5.0, "Se": 59.0}, "method": "A learned potential (a NEP) cooled 6 melts of about 100 atoms (starting temperature 1200 K) at 0.7 K/ps, under 0.3 GPa, and another, PET-MAD, annealed them. r²SCAN+rVV10 then relaxed each glass's atoms and volume at 0 K. The melts were cooled under a load, which was chosen to bring six trial glasses near their measured densities. So fast a quench leaves more disorder than a real glass has, and the composition may really crystallise or unmix. VASP then calculated the cells in r²SCAN+rVV10 at one k-point, without spin. A cell counts as relaxed if no force is over 0.15 eV/Å. A learned potential proposes how the ions follow a strain or a field, and directions in which it slides are pinned. That can leave one cell's modulus a fifth too high. The moduli are Voigt's averages, an upper bound. Neighbours are counted within 0.4 Å of the sum of their covalent radii but not across four-membered rings, and their means are over the atoms. The mean bond length averages each kind of bond's median. The formation energy is from the elements' crystals and molecules, whose runs had their own cutoff and k-meshes, with no correction. The electrons' responses are plain r²SCAN's. The spectrum is of independent electrons on a finer mesh, with the empty bands raised by HSE06's shift. Tauc's line is fitted where α is 100,000 to 400,000 per cm. The index is at 1550 nm, from that spectrum alone. The index leaves out the defects' absorption, below the Tauc gap or under 0.25 eV in r²SCAN. A nearly gapless cell's index can be a fifth from the others'.", "check_against_measurements": {"summary": "Against measurements on chalcogenide films and glasses, this method's mean error, and its root-mean-square error in a change, were: density 3% low and 4% (32 cases, and 1 with no value); Young's modulus 14% low and 20% (32 cases); index 7% high and 11% (18 cases); dielectric constant κ 4% high and 24% (8 cases, and 2 with no value); Tauc gap 22% low and 29% (27 cases). Over amorphous materials of all sorts, they were 1% high and 2% for 50 bond lengths, and 1% high and 13% for 53 coordination numbers. Between like materials the Tauc gap did no better than predicting no change. There were too few cases to judge dielectric constant κ. No formation energy or thermal conductivity was compared.", "properties": {"density": {"bar": "met", "least_change_taken_as_resolved": "10%"}, "Young's modulus": {"bar": "missed, with an error in a change of 20%, against a bar of 13% and 44% for predicting no change", "least_change_taken_as_resolved": "22%"}, "refractive index": {"bar": "missed, with an error in a change of 11%, against a bar of 3.5% and 22% for predicting no change", "least_change_taken_as_resolved": "13%"}, "mean bond length": {"bar": "missed, with an error in a change of 2.7% among films, against a bar of 2% and 22% for predicting no change", "least_change_taken_as_resolved": "4%"}, "mean coordination number": {"bar": "missed, with an error in a change of 13% (15% among films), against a bar of 10% and 69% for predicting no change", "least_change_taken_as_resolved": "17%"}}, "failed": {"Tauc gap, between like materials": "an error in a change of 29%, against a bar of 9% and 24% for predicting no change"}}, "remarks": ["Tauc's line is fitted to the cells' mean r²SCAN spectrum of independent electrons, raised by that much, where α is 100,000 to 400,000 cm⁻¹."], "density_g_per_cm3": {"mean": 4.628, "standard_error": 0.034, "cells": 6}, "youngs_modulus_gpa": {"mean": 23.834, "standard_error": 1.488, "cells": 6}, "refractive_index": {"mean": 2.818, "standard_error": 0.037, "cells": 4}, "static_dielectric_constant": {"mean": 13.694, "standard_error": 0.672, "cells": 4}, "tauc_gap_ev": {"mean": 1.324, "standard_error": 0.069, "cells": 4}, "mean_coordination": {"mean": 2.897, "standard_error": 0.031, "cells": 6}, "mean_bond_length_angstrom": {"mean": 2.462, "standard_error": 0.01, "cells": 6}, "formation_energy_ev_per_atom": {"mean": -0.227, "standard_error": 0.005, "cells": 6}, "reuss_lower_bound_on_youngs_modulus_gpa": 21.688, "neighbours": {"Ge": {"Ge": {"number": 0.38, "median_distance_angstrom": 2.563}, "Se": {"number": 3.218, "median_distance_angstrom": 2.413}}, "In": {"Ge": {"number": 0.133, "median_distance_angstrom": 2.769}, "Se": {"number": 4.3, "median_distance_angstrom": 2.684}}, "Se": {"Ge": {"number": 1.963, "median_distance_angstrom": 2.413}, "In": {"number": 0.364, "median_distance_angstrom": 2.684}}}, "spectrum": {"note": "Near and below the gap it includes the defect states that so fast a quench leaves.", "photon_energy_ev": [0.3, 0.8, 1.3, 1.8, 2.3, 2.8, 3.3, 3.8, 4.3], "epsilon_2": [0.0, 0.0, 0.366, 1.153, 3.386, 5.024, 6.633, 7.702, 8.953]}, "notes_on_the_results": {"remarks": ["HSE06's highest filled and lowest empty levels at Γ, which may be a defect's, lie 1.55, 1.41, 1.27, 1.40 eV apart in the cells. It puts the six levels on each side of the gap 0.46 eV further apart, on average, than r²SCAN does.", "The cells' own indices are 2.746, 2.918, 2.791, 2.812, and those cells' mean density is 4.593 g/cm³."]}, "run_times": ["melt and quench on a learned NEP in LAMMPS, and an anneal on PET-MAD-S 1.6, 6 runs (99 to 101 atoms): 1,056 to 1,252 s each on 4 vCPUs (AMD EPYC).", "r²SCAN+rVV10 relaxation in VASP, 6 runs (99 to 101 atoms): 247 to 1,606 s each on 16 vCPUs (AMD EPYC, Intel Xeon).", "r²SCAN response to a field in VASP, 4 runs (99 to 101 atoms): 1,816 to 3,282 s each on 16 vCPUs (AMD EPYC).", "r²SCAN+rVV10 force constants in VASP, 4 runs (99 to 101 atoms): 345 to 1,244 s each on 16 vCPUs (AMD EPYC, Intel Xeon).", "r²SCAN+rVV10 elastic constants in VASP, 6 runs (99 to 101 atoms): 639 to 1,189 s each on 16 vCPUs (AMD EPYC, Intel Xeon).", "HSE06 levels in VASP, 4 runs (99 to 101 atoms): 152 to 202 s each on 16 vCPUs (AMD EPYC, Intel Xeon).", "r²SCAN optical spectrum in VASP, 4 runs (99 to 101 atoms): 572 to 738 s each on 16 vCPUs (AMD EPYC)."]}